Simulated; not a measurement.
{"formula": "K2O", "space_group": "Fm-3m", "property": "an error bar on a formation energy", "method": {"name": "BEEF-vdW's ensemble, starting from the crystal as relaxed in r²SCAN", "program": "VASP 6.6.1", "settings": {"compare": "elements"}, "run_in": "BEEF-vdW", "as_run": ["Energies in BEEF-vdW, by VASP. Each spread is one standard deviation over its ensemble of functionals, with the structures and densities held.", "The crystal was relaxed again in BEEF-vdW, and its volume grew by 9.2%."], "by_quantity": ["formation energy: BEEF-vdW, with its ensemble's spread"], "in_general": "The crystal, its elements and competing phases are relaxed in BEEF-vdW, a trained functional with an ensemble of variants (Wellendorff et al., 2012). Of our 124 nonmagnetic compounds, 65% had a measured enthalpy within one spread. BEEF-vdW's formation enthalpies were 0.18 eV per atom too shallow for insulators, 0.12 for carbides, nitrides and borides, and about right for intermetallics. The spread misses errors that all variants share, as in NiO. VASP gives the energies, their parts, forces and stresses, and ASE makes the ensemble's members from the parts. Our own scripts step the structures to their minima, take differences between phases, and work out the members' spread and shares."}, "notes": ["Energies in BEEF-vdW, by VASP. Each spread is one standard deviation over its ensemble of functionals, with the structures and densities held.", "It wasn't set against any competing phase."], "caution": "Some of these results are doubtful; see the notes after them.", "structure": {"cell": {"a": 6.363}, "sites": [["K", "8c", 0.25, 0.25, 0.25], ["O", "4a", 0, 0, 0]], "relaxed_in": "r²SCAN", "starting_structure": "a measured one from the Crystallography Open Database"}, "values": {"formation_energy_in_BEEF-vdW_in_eV_per_atom": "-1.075 (relaxed again to a volume 9% larger than its ground state's)", "spread_of_the_formation_energy_over_BEEF-vdW's_ensemble_in_eV_per_atom": "0.267 (relaxed again to a volume 9% larger than its ground state's)"}, "notes_on_the_results": {"notes": ["The crystal was relaxed again in BEEF-vdW, and its volume grew by 9.2%.", "Formation energy: −1.075 eV per atom, with a spread of 0.267, from bcc K (space group Im-3m) and O₂ molecules.", "In BEEF-vdW the crystal relaxed again to a volume 9% larger than its ground state's. So a difference from a value for the ground state's structure may be partly the structure's."], "on_the_method": {"uncertainty_of_the_calculation": {"formation energy": "0.27 eV per atom"}}}, "run_times": {"this_calculation": ["VASP, BEEF-vdW single point, 2 runs (3 atoms): 22 s (4×4×4 k-mesh, light settings) and 28 s (7×7×7 k-mesh) on 16 vCPUs (AMD EPYC).", "The learned potential PET-OMat, finite-difference Hessian to precondition DFT's relaxation (3 atoms): 11 s on 4 vCPUs (Intel Xeon).", "VASP, BEEF-vdW relaxation (3 atoms, 4×4×4 k-mesh, 4 steps): 44 s on 16 vCPUs (AMD EPYC).", "VASP, BEEF-vdW single point with its error ensemble, 3 runs: from 17 s (3 atoms, 7×7×7 k-mesh) to 4.4 min (2 atoms, 1 k-point, spin-polarised) on 16 vCPUs, summing to 5.0 min.", "Together these used 1.8 vCPU-hours."]}}